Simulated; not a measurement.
{"formula": "SrCa3Ni", "space_group": "Pmn2_1", "property": "Bader charges", "method": {"name": "r²SCAN+rVV10, with Bader's analysis of the density", "program": "our DFT code", "known_error": "In our tests on over 100 crystals, our DFT code's and VASP's mean charges of an element differed by 0.01 e in the median, and by about 0.3 e at most, in perchlorates, where our DFT code's match a calculation with all the electrons."}, "notes": ["Sites are numbered by element in the order of the structure's list, and are given only where an element's atoms differ by 0.05 e or more.", "A Bader charge is not an oxidation state: in a salt it's usually smaller, and in an alloy it also counts how the atoms share the space.", "Our own script averages the atoms' charges, and gives any maximum of the density on a bond between two like atoms of a non-metal or metalloid to those atoms.", "Electrons between the atoms, as in an electride, count as an atom's unless the density has a maximum there."], "caution": "The crystal's structure or ground state is in some doubt; see the notes after the results.", "values": {"mean_charges_e": {"Sr": 0.92, "Ca": 0.72, "Ni": -3.09}, "charges_of_unlike_sites_e": {"Ca1": 0.22, "Ca2": 0.97}, "mean_basin_volumes_Å3": {"Sr": 31.7, "Ca": 30.2, "Ni": 61.1}}, "structure": {"cell": {"a": 7.962, "b": 6.959, "c": 6.614}, "sites": [["Sr", "2a", 0, 0.1638, 0], ["Ca", "2a", 0, 0.8215, 0.487], ["Ca", "4b", 0.249, 0.3454, 0.4923], ["Ni", "2a", 0, 0.5077, 0.2454]], "relaxed_in": "r²SCAN+rVV10", "starting_structure": "a calculated one from the Alexandria database"}, "ground_state": {"method": "r²SCAN+rVV10", "program": "our DFT code", "energy_above_hull_meV_per_atom": 55, "magnetic_order": "none"}, "notes_on_the_results": {"notes": ["The remaining notes are on the crystal's structure and ground state.", "Another structure of this formula, one from Alexandria in space group P-1, lies 12 meV per atom below the crystal."]}, "run_times": {"this_property": ["Our DFT code, r²SCAN+rVV10 single point with Bader charges (10 atoms, 240 k-points): 20 s on 16 vCPUs (AMD EPYC)."]}}